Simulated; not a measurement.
{"step": "SiH3CH3* → CH3* + SiH3*", "covered_by": "Cl*, 10 in the cell, or 6.3 a nm²", "face": "PtSi(011)", "about": "Part of a network of reactions for the thermal atomic layer deposition of PtSi on itself. The slab was cut from the crystal at rev-vdW-DF2's lattice (a = 5.657, b = 3.626, c = 5.967 Å), and is 8.2 Å thick, with its lowest 50% of atoms held and Si outermost. In rev-vdW-DF2 it had the lowest surface energy of 37 endings of 9 low-index faces that aren't polar, each in its smallest cell, at chemical potentials midway between those of the film's equilibria with its two neighbouring solids. In rev-vdW-DF2's tests of this slab with Cl, CO and an adatom, a finer k-mesh than the energies' moved an energy of adsorption by up to 0.02 eV (1.4%), and more held layers by 0.11 eV (9.7%), where the percentages are of those energies' mean size.", "method": "Plane-wave PAW DFT in our DFT code. rev-vdW-DF2 made the structures and vibrations, from starts that learned potentials proposed, and r²SCAN+rVV10, optB88-vdW and RPBE are single points on those structures. optB88-vdW is close kin to rev-vdW-DF2, so their agreement shows little. RPBE has no dispersion, so it binds large fragments too weakly, to the slab and to each other. A star marks what is adsorbed. Energies are electronic, with no zero-point energy unless they say so. PET-MAD ran with D3 dispersion. The slab is Pt48Si48, with its lowest 48 atoms held, in a cell of 1.58 nm² by 27.5 Å, with a dipole correction. Its k-mesh is 2×2 shifted for structures and 2×2 shifted for energies, which are extrapolated from a Gaussian smearing of 0.2 eV. Each energy had a search for lower electronic states. rev-vdW-DF2's also tested for a magnet, and the other methods have spin only where it found one. In a bond or a structure the slab's atoms are marked (s) and the layer's (l), and z is from the slab's highest atom under the layer alone. Atoms count as bonded within 1.22 times the sum of their covalent radii plus 0.1 Å, and hollows of different stacking aren't told apart. Wavenumbers are with the slab held still, so by the reduced mass the stretch of a bond to one of its atoms is too low, by up to about half where that atom is much the lighter. The layer is held still too, so the stretch of a heavy atom's bond to one of its light atoms can be several times too low. The layer's copies are spectators, and whatever the equation names is added to them. Every structure has that same count, which stay whole on the slab but are arranged anew, and its energy is taken against the layer alone, as its own search arranged it, which needn't be the lowest way. What is added can squeeze the spectators into the rest of a small cell, which can cost more than on a wide face at this coverage. Only a metal atom that is added, bare or in a complex, may bond to spectators, and not if one of its ligands is their like. Any other bond to one counts as another species, and so as another step. Whether such a layer would form, or last at a process's temperature, isn't tested here. Each reactant and product is at its lowest found, in a cell of its own with the whole layer. But SiH3CH3* was sought by landing the free molecule, so a lower form may lie behind a barrier. A path may pass through such a form, and the values still count from the given one.", "the_layer_alone_in_rev-vdW-DF2": {"copies_by_their_bonds": {"Cl to 1 Si": 8, "Cl to 1 Pt and 1 Si": 2}}, "search": "The learned potential PET-MAD began 18 scans and 40 guesses with the bonds half made, tried tops in 112 further arrangements of the spectators, and refined the lowest. DFT tried 1 of its lowest paths, and a lower one may exist. Moves between sites, of the spectators too, are taken to be faster than the step.", "known_errors": ["Against 15 barriers of small molecules on Ru, Rh, Ir and NiAl, derived from measurements (three are those of functionals that match molecular beams, one of them RPBE), the mean absolute error was 0.41 eV (46% of the mean size) in rev-vdW-DF2, 0.50 (55%) in r²SCAN+rVV10, 0.35 (39%) in optB88-vdW and 0.16 (18%) in RPBE. On average rev-vdW-DF2 put the 7 from the gas 0.56 eV (77%) too low, the 5 splittings on the surface 0.29 eV (31%) too low and the 3 recombinations 0.28 eV (22%) too high. In rev-vdW-DF2, 29 differences between them of over 0.2 eV (0.87 on average) were 58% off, and 86% had the right sign. So rev-vdW-DF2 missed our pass mark (0.2 eV and 25%, with differences under 50% off and 85% right in sign). RPBE met it. Trends between faces are barely tested. No measured case had a halogen, a precursor or a large ligand, or was on Mo or a silicide.", "That check is of clean faces. Among spectators only two values were checked, water's binding among O on Ru and CO's barrier to burning among O on Rh (with 0.44 of a layer, against the measured 0.5), and the mean absolute error was 0.18 eV (20% of the mean size) in rev-vdW-DF2, 0.33 (37%) in r²SCAN+rVV10, 0.18 (21%) in optB88-vdW and 0.27 (30%) in RPBE. These are too few for a pass.", "A lower arrangement may exist. A fragment that is no step's reactant has seldom had such a start.", "Of 161 random states and tops on covered faces, a search twice as long from another seed found one lower by over 0.1 eV for 29 (18%), by 1.12 eV at most, and only a higher one for 25. It found one for 1 of the 2 that had none.", "In 14 random cases with no spin in the narrower cells, VASP's r²SCAN+rVV10 gave the saddles' heights over their two ends within 0.008 eV of this program's on average (1.0% of their mean size), and 0.04 eV at worst."], "outcome": "On the lowest proposed path DFT couldn't converge this step's saddle, so the barrier is only an estimate, which may be too high or too low. The top is no stationary point: DFT relaxed it with its reacting coordinates held where PET-MAD's path was highest, and with springs on any other bond within the adsorbate that was about to part. ", "top_above_the_reactants_eV": {"clean": {"rev-vdW-DF2": 1.23, "r²SCAN+rVV10": 1.16, "optB88-vdW": 1.33, "RPBE": 1.54}}, "top_above_the_free_molecule_eV": {"clean": {"rev-vdW-DF2": 0.92, "r²SCAN+rVV10": 0.83, "optB88-vdW": 0.95, "RPBE": 1.71}}, "top_above_the_products_eV": {"clean": {"rev-vdW-DF2": 2.64, "r²SCAN+rVV10": 2.87, "optB88-vdW": 2.67, "RPBE": 2.91}}, "reaction_energy_eV": {"covered": {"rev-vdW-DF2": 0.39, "r²SCAN+rVV10": 0.43, "optB88-vdW": 0.35, "RPBE": 1.25, "range": "0.90 eV, 149% of their mean size (0.08 eV without RPBE)", "signs": "agree"}, "clean": {"rev-vdW-DF2": -1.41, "r²SCAN+rVV10": -1.71, "optB88-vdW": -1.35, "RPBE": -1.36}}, "in_rev-vdW-DF2": {"apart": {"SiH3CH3*": "it lies clear of the slab", "CH3*": "C to 1 Si", "SiH3*": "Si to 1 Pt"}, "at_the_top": {"bonds_to_the_slab_Å": {"C1–Si(s)": [2.05], "Si5–Pt(s)": [2.37], "Si5–Si(s)": [2.52], "H6–Pt(s)": [1.69]}, "own_bonds_Å": {"C1–H2": 1.1, "C1–H3": 1.09, "C1–H4": 1.11, "C1–Si5": 2.27, "Si5–H6": 1.77, "Si5–H7": 1.48, "Si5–H8": 1.47}, "bader_charge_e": 0.21, "bader_charges_e": {"C1": -0.79, "H2": 0.05, "H3": 0.08, "H4": 0.11, "Si5": 2.22, "H6": -0.23, "H7": -0.61, "H8": -0.61}, "work_function_eV": {"the_layer_alone": 5.53, "with_it": 5.02}, "wavenumbers_cm-1": "104 121 170 186 298 318 403 457 487 649 694 757 769 870 916 1221 1360 1386 1639 2190 2253 2883 2931 3065", "to_the_nearest_spectators_Å": ["H4–Cl(l) 2.63", "H3–Cl(l) 2.69", "C1–Cl(l) 3.01"]}}, "notes": ["The two faces' tops are bound in unlike ways, so their difference includes a change of path.", "In RPBE the reactant lies above the free molecule at this structure, so barriers and rates from that state mean little there."], "notes_on_the_results": {"doubts": ["SiH3CH3*, with the layer, moves an atom of the slab by about 0.77 Å, so it doesn't simply lie on the face as that was cut.", "CH3*, with the layer, moves an atom of the slab by about 0.82 Å, so it doesn't simply lie on the face as that was cut.", "SiH3*, with the layer, moves an atom of the slab by about 0.88 Å, so it doesn't simply lie on the face as that was cut."]}, "run_times": ["a search for a fragment's layers with the learned potential PET-MAD (120 atoms): 2,849 s on 16 vCPUs (AMD EPYC).", "anneals by molecular dynamics, and relaxations with a learned potential, and not DFT (106 atoms): 111 s on one shared H100.", "relaxations with a learned potential, and not DFT (106 atoms): 1 s on one shared H100.", "rev-vdW-DF2 relaxation of a slab in our DFT code, 5 runs (106 atoms): 118 to 429 s each on 16 vCPUs (AMD EPYC, Intel Xeon).", "rev-vdW-DF2 single point on a slab in our DFT code, with a search for lower electronic states, 4 runs (106 to 114 atoms): 56 to 606 s each on 16 vCPUs (AMD EPYC, Intel Xeon).", "a search for a fragment's poses with the learned potential PET-MAD (104 atoms): 218 s on 16 vCPUs (AMD EPYC).", "a search for a step's saddles with the learned potential PET-MAD, 2 runs (104 to 114 atoms): 2,210 to 3,161 s each on 16 vCPUs (AMD EPYC, Intel Xeon).", "a search for a fragment's poses among spectators with the learned potential PET-MAD (114 atoms): 961 s on 16 vCPUs (Intel Xeon).", "rev-vdW-DF2 search for a saddle and its ends in our DFT code, with the learned potential PET-MAD choosing the steps (114 atoms): 1,203 s on 16 vCPUs (AMD EPYC).", "r²SCAN+rVV10 single point on a slab in our DFT code, with a search for lower electronic states, 2 runs (106 to 114 atoms): 271 to 319 s each on 16 vCPUs (AMD EPYC, Intel Xeon).", "optB88-vdW single point on a slab in our DFT code, with a search for lower electronic states, 2 runs (106 to 114 atoms): 54 to 74 s each on 16 vCPUs (AMD EPYC).", "RPBE single point on a slab in our DFT code, with a search for lower electronic states, 2 runs (106 to 114 atoms): 38 to 40 s each on 16 vCPUs (AMD EPYC).", "rev-vdW-DF2 force constants of an adsorbate by finite differences in our DFT code, 2 runs (114 atoms): 627 to 853 s each on 16 vCPUs (AMD EPYC, Intel Xeon)."]}